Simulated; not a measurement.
{"formula": "Bi2PdF8", "space_group": "C2/m", "property": "band gap and magnetic moments under pressure", "method": {"name": "r²SCAN+rVV10, from cells of slightly less and more volume with the shape and atoms relaxed, at 0 K", "program": "dft", "known_error": "In our tests of r²SCAN on nine mostly stiff crystals without moments, the gap's dE/d ln V was on average 1.0 eV from the measured one and its dE/dP 7 meV per GPa, though a soft crystal's error per GPa can be many times that, and those tests say nothing of a magnet's slopes."}, "notes": ["The slopes leave out spin–orbit coupling, which can change them.", "The remaining notes are on the crystal's structure and ground state.", "Without a U, the gap in r²SCAN+rVV10 of a compound with moments on an open d shell can be several times too narrow.", "r²SCAN+rVV10 can choose the wrong magnetic order, or give one to a crystal that really has none."], "caution": "Some of these results are doubtful; see the notes after them.", "values": {"gap_slope_with_pressure_meV_per_GPa": -19.2, "gap_slope_with_log_volume_eV": 1.09, "least_direct_gap_slope_with_log_volume_eV": null, "log_moment_slope_with_log_volume": 0.03, "hydrostatic_bulk_modulus_GPa": 56.9}, "structure": {"cell": {"a": 13.576, "b": 3.68, "c": 5.846, "beta": 103.52}, "sites": [["Bi", "4i", 0.3288, 0, 0.3103], ["Pd", "2a", 0, 0, 0], ["F", "4i", 0.0964, 0, 0.5054], ["F", "4i", 0.1616, 0, 0.9831], ["F", "4i", 0.2907, 0, 0.6677], ["F", "4i", 0.4874, 0, 0.2095]], "relaxed_in": "r²SCAN+rVV10", "starting_structure": "a calculated one from the Alexandria database"}, "ground_state": {"method": "r²SCAN+rVV10", "program": "dft", "energy_above_hull_meV_per_atom": 61, "band_gap_eV": 2.04, "band_gap_with_spin_orbit_eV": 1.99, "magnetic_order": "antiferromagnetic"}, "notes_on_the_results": {"notes": ["With 2% less and more volume (steps of 0.02 in ln V), and the shape and atoms relaxed, in the same magnetic order, the pressure changes by +1.27 and −1.01 GPa, which is a bulk modulus of 56.9 GPa. Each 1% of volume changes a by 0.20%, b by −0.11% and c by 0.72%, and the angles too.", "The r²SCAN+rVV10 gap changes by −24 meV when squeezed and by +20 meV when stretched, so dE/d ln V is 1.09 eV and dE/dP is −19.2 meV per GPa.", "The least direct gap changes by −35 meV when squeezed and by +23 meV when stretched. Those make no single slope. The squeezed side alone gives a dE/d ln V of 1.77 eV and the stretched side 1.17, and neither counts as a result.", "The integral of the spin density's size, which is 0.17 μB per atom, changes by −0.05% when squeezed and by +0.06% when stretched, so d ln m/d ln V is 0.03."]}, "run_times": {"this_property": ["r²SCAN+rVV10 relaxation in a fixed cell, 11 runs (22 atoms, 150 k-points, spin-polarised): from 21 s (2 steps) to 71 s (5 steps) on 16 vCPUs (AMD EPYC), summing to 9.4 min.", "r²SCAN+rVV10 single point with band energies, 3 runs (22 atoms, 150 k-points, bands at 70 k-points, spin-polarised): 24 to 39 s each on 16 vCPUs (AMD EPYC), summing to 95 s.", "Together these used 2.9 vCPU-hours."]}}